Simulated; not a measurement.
{"formula": "Mg6In3Al", "space_group": "P-3m1", "property": "orbital make-up of the electronic states", "method": {"name": "r²SCAN, with Löwdin's projections of the states", "program": "our DFT code", "known_error": "In our tests on 61 crystals, our DFT code and VASP agreed within 0.05 eV on a centre and 1 point on a share nine times in ten, but another choice of orbitals often changes a share by 10 to 60% of itself, and typically moves a centre by 0.1 eV, or by 0.3 for an early metal's d and 0.7 for a metal's p."}, "notes": ["Our DFT code projects the states on free atoms' orbitals, made orthogonal by Löwdin's method, and our own script averages over energy, so counts and shares are approximate.", "A shell's centre is the mean energy of the middle 80% of its filled states, over all its element's atoms, and its marks are the means around their 10% and 90% points. Its count includes its share of the bonds, so a formally empty shell has one too.", "Energies are from the Fermi level, and states are counted down to −17 eV. A shell may have gaps between its marks, so its centre is a mean and needn't be a level. Weight in a distant band can pull a mark far out, and the centre too.", "Densities of states are of both spins, and are converged to about 5%, except beside narrow peaks and in dips. Those at the Fermi level are averaged over about 0.1 eV, so beside a steep edge they take in its tail.", "These states are calculated without spin–orbit coupling, which would split In 5p."], "caution": "Some of these results are doubtful; see the notes after them.", "values": {"filled_shells": {"In 5s": {"electrons_per_atom": 1.5, "centre_eV": -5.13, "lower_mark_eV": -8.7, "upper_mark_eV": -1.2}, "In 5p": {"electrons_per_atom": 2.6, "centre_eV": -3.15, "lower_mark_eV": -7.1, "upper_mark_eV": -0.6}, "Al 3p": {"electrons_per_atom": 2.6, "centre_eV": -2.98, "lower_mark_eV": -6.4, "upper_mark_eV": -0.7}}, "states_at_the_fermi_level_per_eV_per_atom": 0.38, "mean_states_per_eV_per_atom_in_ranges_from_the_fermi_level": {"−1.5 to 0 eV": 0.38, "−0.3 to 0 eV": 0.38, "0 to 0.3 eV": 0.4, "0 to 1.5 eV": 0.41}, "shares_at_the_fermi_level_percent": {"In 5p": 31, "Al 3p": 11, "In 5s": 9, "the rest": 49}, "states_at_the_fermi_level_per_eV_per_atom_of_its_element": {"In 5s": 0.11, "In 5p": 0.39, "Al 3p": 0.41}}, "structure": {"cell": {"a": 3.255, "c": 24.568}, "sites": [["Mg", "2d", "1/3", "2/3", 0.1008], ["Mg", "2d", "1/3", "2/3", 0.4066], ["Mg", "2d", "1/3", "2/3", 0.7954], ["In", "1a", 0, 0, 0], ["In", "2c", 0, 0, 0.3056], ["Al", "1b", 0, 0, 0.5]], "relaxed_in": "r²SCAN", "starting_structure": "a calculated one from the Alexandria database"}, "ground_state": {"method": "r²SCAN", "program": "our DFT code", "energy_above_hull_meV_per_atom": 94, "magnetic_order": "none"}, "notes_on_the_results": {"notes": ["Within 1.5 eV of the Fermi level the density of states, per eV and atom and averaged over about 0.1 eV, is highest (0.48) at +1.30 eV. Within 1.5 eV of the Fermi level it is lowest (0.35) at −1.25 eV.", "The rest of the states lies in shells that aren't named, such as most elements' outer s, or in no orbital, as between the atoms. At the Fermi level it is so large that the named shells are a poor description. Most metals' empty p shells aren't projected on, so their neighbours' counts and shares take in part of that weight."]}, "run_times": {"this_property": ["Our DFT code, r²SCAN single point with density of states (10 atoms, 507 k-points, 1,587-point k-mesh for the density of states): 16 s on 16 vCPUs (AMD EPYC)."]}}